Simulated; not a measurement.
{"step": "CH2CHCHCO* + O* → CHCHCHCO* + OH*", "face": "Rh(111)", "about": "Part of a network of reactions for the thermal atomic layer deposition of Rh on itself. The slab was cut from the crystal at rev-vdW-DF2's lattice (a = 3.811 Å), and is 6.6 Å thick, with its lowest 50% of atoms held. In rev-vdW-DF2's tests of this slab with Cl, CO and an adatom, a finer k-mesh than the energies' moved an energy of adsorption by up to 0.01 eV (0.6%), a wider cell (where the site was the same) by 0.04 eV (2.1%), and more held layers by 0.06 eV (3.0%), where the percentages are of those energies' mean size. The clean slab has no moment in rev-vdW-DF2, but r²SCAN+rVV10 has a magnetic state that is 3 meV an atom lower, which isn't used.", "method": "Plane-wave PAW DFT in our DFT code. rev-vdW-DF2 made the structures and vibrations, from starts that learned potentials proposed, and r²SCAN+rVV10, optB88-vdW and RPBE are single points on those structures. optB88-vdW is close kin to rev-vdW-DF2, so their agreement shows little, and RPBE has no dispersion, so it binds large fragments too weakly. A star marks what is adsorbed. Each fragment is alone in its cell on a clean face, where a film that grows is crowded and rough. Energies are electronic, with no zero-point energy unless they say so. The slab is Rh64, with its lowest 32 atoms held, in a cell of 1.01 nm² by 22.5 Å, with a dipole correction. Its k-mesh is 2×2 shifted for structures and 3×3 shifted for energies, which are extrapolated from a Gaussian smearing of 0.2 eV. Each energy had a search for lower electronic states. rev-vdW-DF2's also tested for a magnet, and the other methods have spin only where it found one. Wavenumbers are with the slab held still, so by the reduced mass the stretch of a bond to one of its atoms is too low, by up to about half where that atom is much the lighter. Reactants and products are each at their lowest found, and apart, from runs that aren't among those timed here. Atoms count as bonded within 1.22 times the sum of their covalent radii plus 0.1 Å, and hollows of different stacking aren't told apart.", "search": "The learned potential PET-MAD began 18 scans and 40 guesses with the bonds half made, and refined the lowest, which it also tried at 24 other places. Another learned potential climbed from 32 copies of the lowest tops. DFT tried 3 of the lowest paths, and a lower one may exist. Moves between sites and conformers are taken to be faster than the step. One calculator jumped between all these structures, which is the likely cause of any warning on its trajectory's energy.", "known_errors": ["Against 15 barriers of small molecules on Ru, Rh, Ir and NiAl, derived from measurements (three are those of functionals that match molecular beams, one of them RPBE), the mean absolute error was 0.41 eV (46% of the mean size) in rev-vdW-DF2, 0.50 (55%) in r²SCAN+rVV10, 0.35 (39%) in optB88-vdW and 0.16 (18%) in RPBE. On average rev-vdW-DF2 put the 7 from the gas 0.56 eV (77%) too low, the 5 splittings on the surface 0.29 eV (31%) too low and the 3 recombinations 0.28 eV (22%) too high. In rev-vdW-DF2, 29 differences between them of over 0.2 eV (0.87 on average) were 58% off, and 86% had the right sign. So rev-vdW-DF2 missed our pass mark (0.2 eV and 25%, with differences under 50% off and 85% right in sign). RPBE met it. Trends between faces are barely tested. No measured case had a halogen, a precursor or a large ligand, or was on Mo or a silicide.", "A random 162 steps were searched again on PET-MAD alone, about three times as hard and from another seed. In rev-vdW-DF2 its top was over 0.1 eV lower (about 14% of a typical barrier) in 24, and that much higher in 11. Only 10 of the lower ones were converged saddles that lead to the products, and those were at most 0.5 eV lower.", "As a test of the program alone, VASP made r²SCAN+rVV10 single points on the same structures for 1099 steps of smaller fragments without spin. Its barriers differed from our DFT code's by a mean 0.004 eV (0.6% of their mean size), and by at most 0.03."], "outcome": "The top is a saddle that was converged on DFT's forces, with a negative curvature along its mode. DFT relaxations from its two sides gave the structures before and after it. Those could stop at 0.05 eV/Å, so either may be a shelf and no true minimum.", "top_above_the_reactants_eV": {"rev-vdW-DF2": 1.58, "r²SCAN+rVV10": 1.67, "optB88-vdW": 1.7, "RPBE": 1.71, "range": "0.13 eV, 8% of their mean size (0.12 eV without RPBE)"}, "reaction_energy_eV": {"rev-vdW-DF2": 0.31, "r²SCAN+rVV10": 0.24, "optB88-vdW": 0.44, "RPBE": 0.46, "range": "0.22 eV, 61% of their mean size (0.20 eV without RPBE)", "signs": "agree"}, "rates": {"about": "By transition-state theory, at kT/h over the highest in free energy of the top and the two sides, with no tunnelling, diffusion or count of equivalent paths. Where two fragments meet, a constant is per site, and is to be multiplied by both coverages. The adsorbate's atoms vibrate harmonically on a rigid slab, with imaginary modes and those under 50 cm⁻¹ raised to that, which understates the entropy of what is loosely bound.", "°C": [200, 300, 400], "forward": {"rev-vdW-DF2_zero_point_change_to_the_top_eV": -0.21, "rev-vdW-DF2_prefactor_over_the_top_at_300_°C_per_s": "6.7e+12", "log10_rate_constant_per_s": {"rev-vdW-DF2": [-1.8, 0.8, 2.6], "r²SCAN+rVV10": [-2.8, 0.0, 2.0], "optB88-vdW": [-3.2, -0.3, 1.7], "RPBE": [-3.3, -0.4, 1.6], "range": [1.5, 1.2, 1.0], "range_without_RPBE": [1.4, 1.1, 0.9]}}, "backward": {"rev-vdW-DF2_zero_point_change_to_the_top_eV": -0.12, "rev-vdW-DF2_prefactor_over_the_top_at_300_°C_per_s": "4.5e+12", "log10_rate_constant_per_s": {"rev-vdW-DF2": [0.5, 2.6, 4.1], "r²SCAN+rVV10": [-1.3, 1.2, 2.9], "optB88-vdW": [0.4, 2.6, 4.1], "RPBE": [0.6, 2.7, 4.2], "range": [1.9, 1.5, 1.3], "range_without_RPBE": [1.8, 1.4, 1.2]}}}, "in_rev-vdW-DF2": {"apart": {"CH2CHCHCO*": "C to 1 Rh (×3); C to 3 Rh; O to 1 Rh", "O*": "O to 3 Rh", "CHCHCHCO*": "C to 3 Rh (×2); C to 1 Rh (×2); O to 1 Rh", "OH*": "O to 3 Rh"}, "along_the_path": {"before": {"eV_against_the_top_on_the_structures_mesh": -1.14, "parting_C1–H2_Å": 1.09, "forming_H2–O10_Å": 2.16, "bonded": "C to 1 Rh (×3); C to 3 Rh; O to 1 Rh; O to 3 Rh"}, "top": {"eV_against_the_top_on_the_structures_mesh": 0.0, "parting_C1–H2_Å": 1.45, "forming_H2–O10_Å": 1.32, "bonded": "C to 2 Rh; H to 1 Rh; C to 1 Rh (×2); C to 3 Rh; O to 1 Rh; O to 3 Rh"}, "after": {"eV_against_the_top_on_the_structures_mesh": -1.08, "parting_C1–H2_Å": 2.8, "forming_H2–O10_Å": 0.98, "bonded": "C to 2 Rh; C to 1 Rh (×2); C to 3 Rh; O to 1 Rh; O to 2 Rh"}}, "at_the_top": {"bonds_to_the_slab_Å": {"C1–Rh(s)": [2.14, 2.16], "H2–Rh(s)": [1.87], "C4–Rh(s)": [2.11], "C6–Rh(s)": [2.24], "C8–Rh(s)": [2.09, 2.18, 2.4], "O9–Rh(s)": [2.12], "O10–Rh(s)": [2.03, 2.11, 2.21]}, "own_bonds_Å": {"C1–C4": 1.5, "C4–C6": 1.47, "C6–C8": 1.45, "C8–O9": 1.27}, "bader_charge_e": -1.19, "bader_charges_e": {"C1": -0.34, "C4": -0.06, "C6": -0.06, "C8": 0.58, "O9": -1.01, "O10": -0.84}, "work_function_eV": {"clean": 5.43, "with_it": 5.04}, "d_band_centre_of_the_bonded_atoms_when_clean_eV": -1.77, "largest_move_of_a_slab_atom_Å": 0.21, "wavenumbers_cm-1": "1619i 140 183 206 241 298 306 333 355 411 438 459 511 556 633 693 784 860 912 994 996 1049 1080 1243 1263 1359 1425 2931 2995 3041", "structure_Å": "C1 0.00 0.00 1.75; H2 0.83 -1.19 1.82; H3 -0.75 -0.24 2.53; C4 1.01 1.07 2.04; H5 1.87 0.84 2.68; C6 0.41 2.40 2.17; H7 0.77 3.12 2.91; C8 -0.95 2.47 1.67; O9 -1.94 3.13 2.10; O10 1.74 -2.08 1.45; Rh(s) 0.21 -1.28 0.06; Rh(s) -1.12 1.00 0.20; Rh(s) 1.68 1.04 0.04; Rh(s) 0.34 3.32 0.13; Rh(s) -2.47 3.37 0.06; Rh(s) 1.62 -3.66 0.06; Rh(s) 3.02 -1.32 0.06"}}, "run_times": ["a search for a fragment's poses with the learned potential PET-MAD (73 atoms): 397 s on 16 vCPUs (AMD EPYC).", "a search for a step's saddles with the learned potential PET-MAD (74 atoms): 2,664 s on 16 vCPUs (Intel Xeon).", "rev-vdW-DF2 search for a saddle and its ends in our DFT code, with the learned potential PET-MAD choosing the steps (74 atoms): 708 s on 16 vCPUs (AMD EPYC).", "rev-vdW-DF2 relaxation of a slab in our DFT code (64 atoms): 27 s on 16 vCPUs (AMD EPYC).", "rev-vdW-DF2 single point on a slab in our DFT code, with a search for lower electronic states, 3 runs (64 to 74 atoms): 21 to 299 s each on 16 vCPUs (AMD EPYC).", "r²SCAN+rVV10 single point on a slab in our DFT code, with a search for lower electronic states, 2 runs (64 to 74 atoms): 103 to 173 s each on 16 vCPUs (AMD EPYC).", "optB88-vdW single point on a slab in our DFT code, with a search for lower electronic states, 2 runs (64 to 74 atoms): 43 s each on 16 vCPUs (AMD EPYC).", "RPBE single point on a slab in our DFT code, with a search for lower electronic states, 2 runs (64 to 74 atoms): 26 to 66 s each on 16 vCPUs (AMD EPYC).", "searches for saddles and their ends with a learned potential, and not DFT (74 atoms): 15 s on one shared H100.", "rev-vdW-DF2 force constants of an adsorbate by finite differences in our DFT code, 2 runs (74 atoms): 369 to 421 s each on 16 vCPUs (AMD EPYC)."]}